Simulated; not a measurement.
{"property": "hyperfine couplings of a paramagnetic defect, as ESR and ENDOR would see them", "host": "hafnon, HfSiO₄", "formula": "HfSiO4", "defect": "Si on a site of Hf next to a vacancy of O", "symbol": "Si_Hf–v_O", "charge": 1, "spin_S": "1/2", "method": "Every coupling is calculated by DFT, and not measured, in the plane-wave PAW program VASP 6.6.1 (a patched build), with the tensors as in Szász, Hornos, Marsman and Gali (Phys. Rev. B 88, 075202). Each is under its method's name: the screened hybrid HSE06; DD-PBE0, an unscreened hybrid with a share of 1/ε∞ = 0.269 of exact exchange (with ε∞ from r²SCAN in our DFT code); the meta-GGA r²SCAN; or the GGA PBEsol. With less exact exchange a trapped carrier tends to spread further. The cell has 180 sites, on r²SCAN's lattice from our DFT code, with the Γ point alone, a cutoff of 400 eV and the PAW files Hf_sv, O and Si_GW. The starting structure and the spin came from an earlier search over sites, shapes and spins, in r²SCAN and HSE06 in our DFT code. HSE06 relaxed it at that spin, aiming at forces under 0.05 eV/Å. Each method was then made self-consistent at that one structure and spin, from HSE06's orbitals. The contact term includes VASP's perturbative term for the core's polarisation at O, which VASP finds with a GGA's potential in every method. It leaves out the frozen core's polarisation at Hf and Si. No quadrupole coupling is given for Hf, as the field gradient there depends too much on the PAW file or on spin–orbit coupling. The calculation is scalar-relativistic, with no spin–orbit coupling, and so has no g shift and no orbital term. It has no vibrations either. Nuclear spins, moments and abundances are from EasySpin's table, after Stone (IAEA INDC(NDS)-0658 and 0650).", "lab_check": "For nuclei other than transition-metal guests' own, the method passed its check against 73 measured couplings of 45 centres: HSE06's median error in a coupling's size was 7%, with 65 within 30%. DD-PBE0's was 7%, r²SCAN's 10% and PBEsol's 19%. HSE06's median error in 16 measured quadrupole couplings' sizes was 8%, and 58 of 71 centres had the point group of their source's model. Signs weren't checked, and many of the measured values were read from abstracts or from others' tables. Another 8 measured centres have no finished calculation.", "known_error": "In tests in HSE06 on a few centres, the largest coupling of the atom with the most spin changed by up to 7% in a cell twice as large (5 centres, in SiC, AlN, Si₃N₄ and HfO₂), by up to 3% with a higher cutoff and finer grids (9 centres), and by under 1% when relaxed further (10). In the first two of those tests, weaker couplings changed by up to 11% and 6%. All of those were at the Γ point. For five more centres in smaller cells of InGaZnO₄, In₂O₃ and ZnO, three of them at a mean-value point, the higher cutoff and finer grids changed none by over 4%. In narrower gaps the spin reaches further, and the errors are larger: for Se⁺ in Si, in PBEsol, 512 sites on a mesh changed the nearest Si's coupling by about 20%, and a weaker one by over a factor of two. Each PAW file was tested on a few small radicals or free ions, against all-electron X2C in PySCF in the same functional, with the coupling's operator by our own code. Each isotope below has VASP's error in a for the worst test with s-like spin, and for the worst with pure p or d spin, whose a comes from polarisation alone, where there was such a test. Those errors are percentages of the all-electron HSE06 value, and a positive one lies on the side away from zero. With p or d spin, much of r²SCAN's and PBEsol's difference from HSE06 in a is this error in the core's treatment, so b and the atoms' spins compare the functionals more fairly. The field gradients weren't tested in that way. Quadrupole couplings of B, Zn, Ga, Ge and In may be somewhat off. Searching 61 defects again, with three times the random moves, found a lower state at 7 of their 183 stable charges (4%).", "definitions": "Couplings are for H = S·A·I, with the state's whole spin S, and include the sign of the isotope's magnetic moment. The isotropic part a is the contact term. The axial part b is half of the dipolar principal value of largest size, so an axial tensor has a + 2b along its axis and a − b across it. At g = 2, 28.0 MHz splits a line by 1 mT. Vzz is the electric field gradient's principal value of largest size, and η is |Vxx − Vyy|/|Vzz|. In the methods other than HSE06, b and Vzz are from the principal values whose axes lie nearest to HSE06's. An atom's spin is the net spin, in electrons, of all the space that is nearer to it than to any other atom, so a vacancy's is shared among its neighbours. The parts by angular momentum are those within its PAW sphere, which misses much of a diffuse orbital and can take in some of a neighbour's. Places are in Å from the defect's middle. They and the axes are in the Cartesian frame of the primitive cell below. A small v is a vacancy.", "notes": ["In the search this charge was never the lowest, at any Fermi level in the gap, so it would be seen only out of equilibrium, as after light or irradiation."], "structure_in_HSE06": {"in_words": "One Si lies 0.74 Å from an 8-fold site of Hf, with 5 O at 1.69 to 1.98 Å and 1 Si at 2.54 Å. A 3-fold site of O is empty, 2.71 Å from the Si. A host's atom between the sites, with an empty site beside it, has sometimes just swung aside, with its bonds whole.", "atoms_as_element_x_y_z_spin": ["Si 0.00 1.26 0.51 0.01", "Si 0.00 -2.45 -1.62 0.59", "O 0.00 2.08 1.99 0.00", "O 0.00 2.72 -0.39 0.00", "O 1.72 0.93 0.39 0.01", "O -1.72 0.93 0.39 0.01", "O 0.00 -0.30 1.73 0.02", "O 0.00 -3.61 -0.47 0.09", "Hf 0.01 -2.54 1.49 0.05", "Si 0.00 0.75 2.99 0.00", "O -2.02 -2.42 0.96 0.02", "O 2.03 -2.42 0.97 0.02", "O 1.22 -2.48 -2.69 0.05", "O -1.22 -2.49 -2.70 0.05", "O -1.29 0.76 -2.16 0.02", "O 1.29 0.77 -2.17 0.02"]}, "spin_on_all_atoms_by_element": {"HSE06": {"Hf": 0.07, "O": 0.33, "Si": 0.6}, "DD-PBE0": {"Hf": 0.07, "O": 0.33, "Si": 0.6}, "r²SCAN": {"Hf": 0.07, "O": 0.33, "Si": 0.6}, "PBEsol": {"Hf": 0.08, "O": 0.35, "Si": 0.57}}, "isotopes": {"²⁹Si": {"I": "1/2", "γ/2π_MHz/T": -8.465, "natural_abundance_percent": 4.6832, "tests_on_radicals": {"with s-like spin": {"all_electron_a_in_HSE06_MHz": -416, "VASP's_error_percent": {"HSE06": 1, "r²SCAN": -5, "PBEsol": 2}}, "with pure p spin": {"all_electron_a_in_HSE06_MHz": -145, "VASP's_error_percent": {"HSE06": 3, "r²SCAN": -15, "PBEsol": 8}}, "VASP's_error_in_b_in_HSE06_percent": -1}}, "¹⁷O": {"I": "5/2", "γ/2π_MHz/T": -5.774, "Q_barn": -0.0256, "natural_abundance_percent": 0.038, "tests_on_radicals": {"with s-like spin": {"all_electron_a_in_HSE06_MHz": -275, "VASP's_error_percent": {"HSE06": 3, "r²SCAN": 15, "PBEsol": 6}}, "with pure p spin": {"all_electron_a_in_HSE06_MHz": -58.8, "VASP's_error_percent": {"HSE06": 5, "r²SCAN": 69, "PBEsol": 19}}, "VASP's_error_in_b_in_HSE06_percent": 2}}, "¹⁷⁷Hf": {"I": "7/2", "γ/2π_MHz/T": 1.728, "Q_barn": 3.37, "natural_abundance_percent": 18.6, "tests_on_radicals": {"with pure d spin": "none", "with s-like spin": {"all_electron_a_in_HSE06_MHz": 511, "VASP's_error_percent": {"HSE06": 10, "r²SCAN": 10, "PBEsol": 12}}, "VASP's_error_in_b_in_HSE06_percent": -7}}}, "about_the_shells": "No symmetry was imposed on the runs. The approximate point group has those of the crystal's operations that keep the nearby atoms within 0.07 Å (0.2 Å in a flexible network, if its bonds match), and the main spins and their couplings within 15%, in HSE06 or on a mesh if one was run. Spins and tensors are averaged over it, since the supercell and its k-point often have less symmetry than the defect. Where they split like nuclei by more than that, the group found is too low. A shell is the nuclei of one element that lie about as far from the defect's middle and whose principal values match within about 5% of the largest, by symmetry or by chance. Its values are their mean, and its place, neighbours and axis are those of one of them. Only the defect's own atoms, those with the most spin and the most strongly coupled are given, and none that lies nearly as close to the defect's image in the next cell. The values are for one frozen structure, whose spin can be gathered on fewer atoms than ESR finds. A real centre that hops or tunnels between like distortions shows their average, and one on another of the host's sites may differ.", "approximate_point_group": "Cs", "shells": [{"nucleus": "²⁹Si", "count": 1, "role": "the defect's own", "place_Å": "0.00 1.26 0.51", "from_the_nearest_atom_with_the_most_spin_Å": 4.28, "neighbours": "5 O at 1.69 to 1.98 Å and 1 Si at 2.54 Å", "spin_on_each_atom": {"HSE06": 0.008, "DD-PBE0": 0.008, "r²SCAN": 0.008, "PBEsol": 0.011}, "isotropic_a_MHz": {"HSE06": -0.1, "DD-PBE0": 0.04, "r²SCAN": -1.2, "PBEsol": -2.52}, "axial_b_MHz": {"HSE06": -0.4, "DD-PBE0": -0.4, "r²SCAN": -0.42, "PBEsol": -0.57}, "principal_values_in_HSE06_MHz": [-0.9, 0.39, 0.22], "axis_of_b_in_HSE06": "0.00 0.76 0.65"}, {"nucleus": "²⁹Si", "count": 1, "role": "the one with the most spin in HSE06", "place_Å": "0.00 -2.45 -1.62", "neighbours": "3 O at 1.62 to 1.63 Å", "spin_on_each_atom": {"HSE06": 0.592, "DD-PBE0": 0.593, "r²SCAN": 0.586, "PBEsol": 0.551}, "spin_in_its_sphere_in_HSE06": {"s": 0.079, "p": 0.137, "d": 0.023}, "isotropic_a_MHz": {"HSE06": -718, "DD-PBE0": -720, "r²SCAN": -734, "PBEsol": -670}, "axial_b_MHz": {"HSE06": -49.3, "DD-PBE0": -49.6, "r²SCAN": -48.7, "PBEsol": -44.8}, "principal_values_in_HSE06_MHz": [-816, -669, -668], "axis_of_b_in_HSE06": "0.00 0.84 0.55"}, {"nucleus": "¹⁷O", "count": 1, "place_Å": "0.00 -3.61 -0.47", "from_the_nearest_atom_with_the_most_spin_Å": 1.63, "neighbours": "1 Si at 1.63 Å and 2 Hf at 2.20 to 2.23 Å", "spin_on_each_atom": {"HSE06": 0.092, "DD-PBE0": 0.093, "r²SCAN": 0.092, "PBEsol": 0.092}, "spin_in_its_sphere_in_HSE06": {"s": 0.008, "p": 0.064}, "isotropic_a_MHz": {"HSE06": -67.4, "DD-PBE0": -68.0, "r²SCAN": -70.4, "PBEsol": -61.0}, "core's_part_of_a_in_HSE06_MHz": 10.4, "axial_b_MHz": {"HSE06": -14.6, "DD-PBE0": -14.7, "r²SCAN": -14.8, "PBEsol": -14.1}, "principal_values_in_HSE06_MHz": [-96.7, -53.6, -52.0], "axis_of_b_in_HSE06": "0.00 0.99 -0.14", "quadrupole_coupling_eQVzz/h_MHz": {"HSE06": 3.58, "DD-PBE0": 3.57, "r²SCAN": 3.38, "PBEsol": 3.32}, "η_in_HSE06": 0.83}, {"nucleus": "¹⁷O", "count": 2, "place_Å": "1.22 -2.48 -2.69", "from_the_nearest_atom_with_the_most_spin_Å": 1.62, "neighbours": "1 Si at 1.62 Å and 2 Hf at 2.12 to 2.28 Å", "spin_on_each_atom": {"HSE06": 0.055, "DD-PBE0": 0.055, "r²SCAN": 0.055, "PBEsol": 0.056}, "spin_in_its_sphere_in_HSE06": {"s": 0.004, "p": 0.043}, "isotropic_a_MHz": {"HSE06": -34.0, "DD-PBE0": -34.3, "r²SCAN": -36.3, "PBEsol": -30.5}, "core's_part_of_a_in_HSE06_MHz": 7.07, "axial_b_MHz": {"HSE06": -9.39, "DD-PBE0": -9.42, "r²SCAN": -9.6, "PBEsol": -9.07}, "principal_values_in_HSE06_MHz": [-52.8, -25.0, -24.3], "axis_of_b_in_HSE06": "-0.30 0.58 0.76", "quadrupole_coupling_eQVzz/h_MHz": {"HSE06": -3.08, "DD-PBE0": -3.08, "r²SCAN": -2.91, "PBEsol": -2.85}, "η_in_HSE06": 0.74}, {"nucleus": "¹⁷⁷Hf", "count": 1, "place_Å": "0.01 -5.77 -0.10", "from_the_nearest_atom_with_the_most_spin_Å": 3.65, "neighbours": "8 O at 2.10 to 2.28 Å", "spin_on_each_atom": {"HSE06": 0.011, "DD-PBE0": 0.011, "r²SCAN": 0.012, "PBEsol": 0.013}, "spin_in_its_sphere_in_HSE06": {"s": 0.001, "p": 0.001, "d": 0.009}, "isotropic_a_MHz": {"HSE06": 30.0, "DD-PBE0": 29.8, "r²SCAN": 30.3, "PBEsol": 33.0}, "axial_b_MHz": {"HSE06": 2.25, "DD-PBE0": 2.24, "r²SCAN": 2.2, "PBEsol": 2.49}, "principal_values_in_HSE06_MHz": [34.5, 27.8, 27.7], "axis_of_b_in_HSE06": "0.00 1.00 -0.09"}, {"nucleus": "¹⁷O", "count": 1, "place_Å": "0.00 -0.30 1.73", "from_the_nearest_atom_with_the_most_spin_Å": 3.98, "neighbours": "2 Si at 1.65 to 1.98 Å and 1 Hf at 2.25 Å", "spin_on_each_atom": {"HSE06": 0.022, "DD-PBE0": 0.022, "r²SCAN": 0.022, "PBEsol": 0.024}, "spin_in_its_sphere_in_HSE06": {"s": 0.001, "p": 0.004}, "isotropic_a_MHz": {"HSE06": -6.31, "DD-PBE0": -6.33, "r²SCAN": -7.61, "PBEsol": -6.52}, "core's_part_of_a_in_HSE06_MHz": 0.53, "axial_b_MHz": {"HSE06": -1.01, "DD-PBE0": -1.01, "r²SCAN": -1.15, "PBEsol": -1.03}, "principal_values_in_HSE06_MHz": [-8.32, -5.37, -5.23], "axis_of_b_in_HSE06": "0.00 0.15 0.99", "quadrupole_coupling_eQVzz/h_MHz": {"HSE06": 5.18, "DD-PBE0": 5.19, "r²SCAN": 5.01, "PBEsol": 4.83}, "η_in_HSE06": 0.3}, {"nucleus": "¹⁷O", "count": 2, "place_Å": "-1.29 0.76 -2.16", "from_the_nearest_atom_with_the_most_spin_Å": 3.51, "neighbours": "1 Si at 1.59 Å and 1 Hf at 2.00 Å", "spin_on_each_atom": {"HSE06": 0.017, "DD-PBE0": 0.017, "r²SCAN": 0.018, "PBEsol": 0.018}, "spin_in_its_sphere_in_HSE06": {"s": 0.001, "p": 0.006}, "isotropic_a_MHz": {"HSE06": -4.67, "DD-PBE0": -4.68, "r²SCAN": -5.5, "PBEsol": -4.7}, "core's_part_of_a_in_HSE06_MHz": 1.06, "axial_b_MHz": {"HSE06": -1.57, "DD-PBE0": -1.57, "r²SCAN": -1.81, "PBEsol": -1.63}, "principal_values_in_HSE06_MHz": [-7.82, -3.13, -3.07], "axis_of_b_in_HSE06": "-0.40 0.78 -0.48", "quadrupole_coupling_eQVzz/h_MHz": {"HSE06": -3.34, "DD-PBE0": -3.34, "r²SCAN": -3.1, "PBEsol": -2.96}, "η_in_HSE06": 0.25}, {"nucleus": "¹⁷O", "count": 2, "place_Å": "-2.02 -2.42 0.96", "from_the_nearest_atom_with_the_most_spin_Å": 3.27, "neighbours": "1 Si at 1.63 Å and 2 Hf at 2.09 to 2.31 Å", "spin_on_each_atom": {"HSE06": 0.018, "DD-PBE0": 0.018, "r²SCAN": 0.019, "PBEsol": 0.02}, "spin_in_its_sphere_in_HSE06": {"p": 0.006}, "isotropic_a_MHz": {"HSE06": -3.8, "DD-PBE0": -3.84, "r²SCAN": -4.68, "PBEsol": -3.35}, "core's_part_of_a_in_HSE06_MHz": 1.03, "axial_b_MHz": {"HSE06": -1.57, "DD-PBE0": -1.57, "r²SCAN": -1.81, "PBEsol": -1.6}, "principal_values_in_HSE06_MHz": [-6.94, -2.31, -2.16], "axis_of_b_in_HSE06": "-0.51 -0.46 0.73", "quadrupole_coupling_eQVzz/h_MHz": {"HSE06": -2.93, "DD-PBE0": -2.93, "r²SCAN": -2.73, "PBEsol": -2.64}, "η_in_HSE06": 0.92}], "agreement_between_methods": {"about": "Each is against HSE06. The overlap is 1 − Σ|s − s′|/Σ(|s| + |s′|) over all atoms, and is 1 where their spins are the same. The counts and the mean are over the shells above that have a principal value of 5 MHz or more in HSE06, and the mean is of the changes' sizes, in the principal value whose axis lies nearest to that of HSE06's largest. DD-PBE0 has nearly HSE06's share of exact exchange in this host, so their agreement is little test.", "DD-PBE0": {"overlap_of_the_atoms'_spins": 1.0, "shells_with_the_same_sign_of_a": "7 of 7", "same_strongest_shell": true, "mean_change_in_the_largest_principal_value_percent": 0}, "r²SCAN": {"overlap_of_the_atoms'_spins": 0.99, "shells_with_the_same_sign_of_a": "7 of 7", "same_strongest_shell": true, "mean_change_in_the_largest_principal_value_percent": 10}, "PBEsol": {"overlap_of_the_atoms'_spins": 0.96, "shells_with_the_same_sign_of_a": "7 of 7", "same_strongest_shell": true, "mean_change_in_the_largest_principal_value_percent": 6}}, "host_crystal": {"space_group": "I4_1/amd", "primitive_cell_Å": ["3.2906 3.2906 2.9854", "-3.2906 -3.2906 2.9854", "3.2906 -3.2906 -2.9854"], "supercell_matrix": [[3, 1, 1], [-1, 0, 2], [-2, -3, -2]], "nearest_image_Å": 13.7}, "run_times": ["a rough start in PBEsol or PBEsol+U, an HSE06 relaxation, and the couplings in HSE06 and then in the three other methods, in VASP (179 atoms): 10,226 s on 16 vCPUs (AMD EPYC)."]}